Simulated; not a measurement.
{"formula": "NaLi2Mg2SbO6", "space_group": "C2/m", "property": "effective masses", "method": {"name": "r²SCAN without spin–orbit coupling or phonons, as the bare bands' conductivity masses, averaged over each edge's carriers at 300 K", "program": "The DFT code and BoltzTraP2 26.3.1", "known_error": "We have no test on bands as narrow as its holes', whose masses depend strongly on the functional, and whose real carriers often hop as small polarons, while in our tests the electrons' masses of 12 semiconductors were 8% off HSE06's."}, "notes": ["A carrier's mass is the harmonic mean over directions.", "The distance to the next band is the least at one k-point, among the states within 0.1 eV of the edge.", "Coordinates of k are in the reciprocal axes of the conventional cell.", "The remaining notes are on the crystal's structure and ground state.", "The gap in r²SCAN is typically 20 to 30% too narrow, by our tests."], "caution": "Some of these results are doubtful; see the notes after them.", "values": {"electron_mass_mₑ": 0.48, "electron_masses_by_direction_mₑ": {"along b": 0.45, "at 4° from a": 0.46, "at 4° from the normal to the ab plane": 0.55}, "electron_density_of_states_mass_mₑ": 0.47, "effective_density_of_conduction_states_at_300_K_per_cm3": 8.2e+18, "conduction_bottom_at": "Γ", "distance_to_the_next_conduction_band_eV": 3.46, "hole_mass_mₑ": 4.0, "hole_masses_by_direction_mₑ": {"along c": 2.2, "normal to the bc plane": 5.9, "along b": 7.2}, "hole_density_of_states_mass_mₑ": 12, "effective_density_of_valence_states_at_300_K_per_cm3": 1e+21, "valence_top_at": "zone-boundary point k = (0, 1, 0)", "distance_to_the_next_valence_band_eV": 0.06}, "structure": {"cell": {"a": 5.262, "b": 9.089, "c": 5.298, "beta": 107.38}, "sites": [["Na", "2a", 0, 0, 0], ["Li", "4g", 0, 0.3354, 0], ["Mg", "4h", 0, 0.1679, 0.5], ["Sb", "2d", 0, 0.5, 0.5], ["O", "4i", 0.2518, 0, 0.7167], ["O", "8j", 0.2197, 0.3386, 0.7194]], "relaxed_in": "r²SCAN", "starting_structure": "a calculated one from the Open Quantum Materials Database"}, "ground_state": {"method": "r²SCAN", "program": "dft", "energy_above_hull_meV_per_atom": 22, "magnetic_order": "none"}, "notes_on_the_results": {"notes": ["HSE06 puts the valence top near k = (0.39, 0.44, −0.11), so the holes' masses may differ from these."]}, "run_times": {"this_property": ["r²SCAN single point with band energies, 5 runs (12 atoms, 84 k-points): from 8 s (bands at 150 k-points) to 14 s (bands at 320 k-points) on 16 vCPUs (Intel Xeon), summing to 52 s.", "r²SCAN single point with band energies (12 atoms, 84 k-points, bands at 1 k-point): 8 s on 4 vCPUs (Intel Xeon).", "BoltzTraP2, band interpolation and Boltzmann transport (12 atoms, 6 bands, 626 irreducible k-points): 9 s on 4 vCPUs (AMD EPYC).", "Together these used 15 vCPU-minutes."]}}